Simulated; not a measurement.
{"formula": "HfGeSe3", "space_group": "Pnma", "property": "relaxed structure and formation energy", "method": {"name": "r²SCAN+rVV10", "program": "dft", "known_error": "On crystals of molecules or chains in our tests, it missed measured formation enthalpies by 0.07 eV per atom and volumes by 3% on average. Its competing phases and elements may have used any of our builds. Put on one zero, their energies agreed within 0.13 meV per atom in nine of ten, but about one magnetic run in fifty ended in another state."}, "notes": ["A learned potential took the relaxation's first steps, and DFT finished it. No distortion of lower symmetry was looked for, except any that an order of spins or orbitals brings, so the crystal may be unstable against one.", "The values with spin–orbit coupling rest on a further run, with no atom moved. All the others leave it out.", "The hull is built from a list of measured and predicted phases of these elements, in the same method. Most of those were relaxed by a learned potential and then loosely by DFT, which in a few left the potential's cell as it was.", "In our tests the cohesive energies of 22 transition metals missed by 0.4 eV per atom on average, and a compound carries its elements' errors in proportion.", "A label such as Se1 counts that element's sites, in the structure's order.", "The formation energy is relative to hcp Hf, diamond Ge and trigonal Se.", "Our list of phases has no other structure of this formula, so none was compared."], "caution": "Some of these results are doubtful; see the notes after them.", "values": {"formation_energy_eV_per_atom": -1.01, "energy_above_hull_meV_per_atom": 14, "cohesive_energy_eV_per_atom": 4.78, "band_gap_eV": 0.97, "gap_is_direct": false, "least_direct_gap_eV": 0.98, "density_g_per_cm3": 6.24, "volume_Å3_per_atom": 25.99, "magnetic_order": "none", "formation_energy_with_spin_orbit_eV_per_atom": -1.008, "band_gap_with_spin_orbit_eV": 0.94, "least_direct_gap_with_spin_orbit_eV": 0.94, "dimensions_of_bonding": 1, "is_polar": false, "nearest_neighbours_Å": {"Ge–Se": 2.56, "Hf–Se": 2.64}, "neighbours": {"Hf": "6 Se (1 at 2.64, 2 at 2.66 and 3 at 2.67 Å) [HfSe₆ octahedron]", "Ge": "3 Se (2 at 2.56 and 1 at 2.59 Å) [GeSe₃ trigonal pyramid]", "Se1": "3 Hf at 2.67 Å", "Se2": "1 Ge at 2.59 Å and 2 Hf at 2.66 Å", "Se3": "2 Ge at 2.56 Å and 1 Hf at 2.64 Å"}, "shortest_distances_of_other_pairs_Å": {"Hf–Ge": 3.6, "Hf–Hf": 3.74, "Ge–Ge": 3.74}, "lowest_mixture_of_other_formulas": [{"formula": "HfSe2", "space_group": "P-3m1", "share_of_atoms": 0.6, "formation_energy_eV_per_atom": -1.545, "structure_is_from": "the Materials Project"}, {"formula": "GeSe", "space_group": "R-3m", "share_of_atoms": 0.4, "formation_energy_eV_per_atom": -0.242, "structure_is_from": "Alexandria"}], "energy_above_that_mixture_meV_per_atom": 14}, "structure": {"cell": {"a": 9.714, "b": 3.744, "c": 14.292}, "sites": [["Hf", "4c", 0.1556, 0.25, 0.0486], ["Ge", "4c", 0.0695, 0.25, 0.6546], ["Se", "4c", 0.0158, 0.25, 0.8875], ["Se", "4c", 0.1714, 0.25, 0.4872], ["Se", "4c", 0.2746, 0.25, 0.2151]], "relaxed_in": "r²SCAN+rVV10", "before_relaxation": {"source": "a calculated one from the Alexandria database", "space_group": "Pnma", "cell": {"a": 10.017, "b": 3.781, "c": 15.043}, "sites": [["Hf", "4c", 0.1514, 0.25, 0.0462], ["Ge", "4c", 0.075, 0.25, 0.6379], ["Se", "4c", 0.0136, 0.25, 0.8915], ["Se", "4c", 0.1824, 0.25, 0.482], ["Se", "4c", 0.2775, 0.25, 0.2018]]}}, "notes_on_the_results": {"notes": ["Through its 6 Se, Hf shares edges with 4 Hf and 2 Ge. Through its 3 Se, Ge shares edges with 2 Hf, and corners with 2 Ge (Ge–Se–Ge 94°).", "The strongest bonds, judged by their lengths, form chains, and the shortest contact between those is Ge–Se at 3.37 Å.", "The GeSe in the mixture lies 29 meV per atom below a measured form, which is in space group Pnma (COD 1528768).", "No moments survive from a start with parallel spins.", "The band gap is indirect, from a point near k = (0.2, 0, 0) to Γ. At their nearest, the two edges' k-points lie 0.13 Å⁻¹ apart. The least direct gap lies at a point near k = (0.19, 0, 0). Here k is in the reciprocal axes of the conventional cell.", "At its size, the gap in r²SCAN+rVV10 is typically 20 to 40% too narrow, by our tests, and can be under half the real one."]}, "run_times": {"relaxation_and_ground_state": ["The learned potential PET-MAD, first guess at the structure, which DFT may not use (20 atoms): 14 s on 4 vCPUs (AMD EPYC).", "r²SCAN+rVV10 single point, 3 runs (20 atoms): from 18 s (24 k-points) to 29 s (20 k-points, spin-polarised) on 4 vCPUs, summing to 71 s.", "r²SCAN+rVV10 relaxation, 2 runs (20 atoms): 47 s (72 k-points, 3 steps) and 1.9 min (32 k-points, 9 steps) on 4 vCPUs.", "r²SCAN+rVV10 single point with band energies (20 atoms, 60 k-points, bands at 84 k-points): 3 s on one H100 GPU.", "r²SCAN+rVV10 single point with band energies (20 atoms, 60 k-points, bands at 13 k-points): 22 s on 4 vCPUs (AMD EPYC 9R45).", "r²SCAN+rVV10+SOC single point with band energies (20 atoms, 24 k-points, bands at 14 k-points): 47 s on 16 vCPUs (AMD EPYC).", "Together these used 30 vCPU-minutes and 3 s of an H100."]}}